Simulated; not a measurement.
{"formula": "NiPt3Si4", "space_group": "P2_1/m", "property": "thermal expansion", "method": {"name": "the quasi-harmonic approximation to first order (Grüneisen's relation), by finite displacements in r²SCAN", "program": "The DFT code for the forces and stresses, with our own scripts for the phonons and their sums", "known_error": "In our test of r²SCAN on 24 metals, mostly elements, the mean coefficient near 300 K was typically 10% from the measured one, and nine in ten were within 27%, while along an axis r²SCAN and PBEsol differed by up to 7 × 10⁻⁶/K in seven metals, and by 17 in a layered one."}, "notes": ["The phonons are frozen waves at 6 special wavevectors, in supercells of up to 64 atoms, with the crystal pulled and pushed by up to 0.8%.", "The modes and the stiffness are kept as at 0 K, so above 300 K a real crystal's coefficient usually rises further than these do.", "The full quasi-harmonic approximation, which lets the crystal soften as it swells, is no surer than the first order. Here the full approximation takes each frequency as a straight line in the strain. In our test on seven cubic crystals, a fifth to a third of its rise over the first-order value came from that simplification.", "The listed modes are at the volume of 0 K, and their Grüneisen parameters are for pressure from all sides. A single mode's is less sure than a group's, above all at a low frequency.", "In a metal the axes are much less sure than their mean.", "Left out are defects, melting and other changes of phase, and any anharmonicity beyond the modes' shift with strain.", "A mean coefficient is over the directions, and at one temperature unless a range is named. The bulk moduli are Reuss's bound. Those at 0 and 300 K are the static lattice's at those temperatures' volumes, so they have only the softening that comes from swelling. The modes are grouped by frequency, and their Grüneisen parameters are weighted by heat capacity. Those, the thermal pressures and any compliances are at the volume of 0 K with zero-point motion, and the mean coefficient is the thermal pressure over three times the modulus there.", "Wavevectors q are in the reciprocal axes of the conventional cell.", "The values leave out spin–orbit coupling."], "caution": "Some of these results are doubtful; see the notes after them.", "structure": {"cell": {"a": 5.475, "b": 3.542, "c": 11.809, "beta": 90.08}, "sites": [["Ni", "2e", 0.002, 0.25, 0.3491], ["Pt", "2e", 0.5013, 0.25, 0.9006], ["Pt", "2e", 0.503, 0.25, 0.4035], ["Pt", "2e", 0.9995, 0.25, 0.841], ["Si", "2e", 0.306, 0.25, 0.7001], ["Si", "2e", 0.3152, 0.25, 0.217], ["Si", "2e", 0.82, 0.25, 0.0419], ["Si", "2e", 0.8422, 0.25, 0.5395]], "relaxed_in": "r²SCAN", "starting_structure": "an ordered model of a disordered alloy, made by putting other elements into a structure from the Materials Project or the Crystallography Open Database and relaxing it with the learned potential PET-OMat"}, "values": {"mean_linear_expansion_at_300_K_1e-6_per_K": 9.5, "expansion_by_axis_at_300_K_1e-6_per_K": {"a": 10.0, "b": 4.2, "c": 14.3}, "principal_expansions_at_300_K_1e-6_per_K": [4.2, 9.9, 14.3], "mean_linear_expansion_by_temperature_1e-6_per_K": {"100 K": 5.7, "200 K": 8.5, "300 K": 9.5, "400 K": 9.9, "500 K": 10.1, "700 K": 10.3, "1000 K": 10.5, "1300 K": null}, "mean_linear_expansion_from_300_to_1000_K_1e-6_per_K": 10.2, "fully_quasi_harmonic_expansion_at_300_K_1e-6_per_K": 10.1, "electrons_part_of_expansion_1e-6_per_K": 0.1, "mean_gruneisen_parameter_at_300_K": 2.01, "mean_frequency_by_half_of_the_modes_cm-1": {"lower": 115, "upper": 314}, "gruneisen_parameter_by_half_of_the_modes": {"lower": 2.1, "upper": 1.9}, "part_of_mean_expansion_by_half_of_the_modes_1e-6_per_K": {"lower": 5.3, "upper": 4.2}, "thermal_pressure_at_300_K_MPa_per_K": 5.3, "zero_point_swelling_percent_of_volume": 0.45, "volume_at_300_K_Å3_per_atom": 14.46, "density_at_300_K_g_per_cm3": 10.85, "static_bulk_modulus_GPa": 188, "bulk_modulus_at_0_K_GPa": 184, "bulk_modulus_at_300_K_GPa": 180, "heat_capacity_at_constant_pressure_at_300_K_J_per_K_mol_atoms": 23.0, "specific_heat_at_300_K_J_per_g_K": 0.244, "electrons_part_of_heat_capacity_J_per_K_mol_atoms": 0.2, "calculated_wavevectors": [{"at": "q = (0, 0, 1/2)", "percent_of_zone": 12.5, "modes_as_cm-1_and_gruneisen_parameter": [[37, 1.2], [38, 1.3], [41, 1.5], [44, 1.6], [45, 7.3], [56, 3.6], [64, 2.2], [72, 2.1], [84, 4.3], [90, 4.2], [90, 1.8], [92, 2.3], [93, 3.6], [102, 1.9], [112, 2.1], [120, 3.2], [135, 2.2], [147, 2.4], [149, 2.3], [170, 1.83], [171, 1.87], [177, 1.71], [184, 1.6], [198, 2.45], [210, 2.35], [217, 2.75], [232, 2.67], [244, 2.06], [255, 2.3], [274, 2.4], [276, 2.41], [276, 2.06], [283, 2.18], [289, 2.6], [293, 1.82], [303, 1.98], [311, 1.99], [316, 1.99], [318, 1.7], [319, 1.7], [342, 1.41], [344, 1.59], [358, 1.45], [364, 1.47], [380, 1.41], [399, 1.22], [420, 1.34], [442, 1.28]]}, {"at": "q = (1/2, 0, 1/2)", "percent_of_zone": 12.5, "modes_as_cm-1_and_gruneisen_parameter": [[54, 3.2], [55, 2.9], [59, 2.9], [62, 3.0], [71, 2.2], [78, 2.0], [83, 1.9], [89, 3.0], [89, 3.9], [92, 1.7], [97, 1.9], [101, 3.8], [111, 2.0], [118, 2.1], [120, 2.0], [125, 3.6], [129, 1.9], [131, 2.0], [136, 2.0], [136, 2.5], [150, 2.2], [168, 2.1], [170, 2.11], [194, 2.12], [205, 2.83], [209, 2.72], [246, 2.3], [254, 1.88], [257, 2.22], [268, 2.53], [272, 2.47], [283, 1.89], [285, 2.1], [286, 2.05], [289, 2.35], [303, 2.03], [308, 2.11], [312, 2.17], [320, 1.69], [320, 1.74], [333, 1.39], [355, 1.39], [358, 1.44], [370, 1.55], [373, 1.24], [408, 1.33], [426, 1.28], [431, 1.32]]}, {"at": "q = (0, 1/4, 1/2)", "percent_of_zone": 25.0, "modes_as_cm-1_and_gruneisen_parameter": [[58, 1.0], [60, 2.0], [61, 1.2], [63, 1.6], [69, 2.7], [77, 2.3], [86, 2.1], [89, 2.0], [91, 2.1], [97, 2.0], [98, 1.7], [107, 2.0], [108, 2.1], [116, 2.7], [128, 2.2], [130, 2.4], [140, 2.1], [142, 2.3], [153, 2.4], [173, 2.05], [174, 1.76], [175, 2.01], [179, 1.76], [191, 2.04], [203, 2.47], [204, 2.58], [225, 2.79], [235, 2.04], [252, 2.09], [261, 2.48], [293, 2.09], [293, 2.17], [295, 2.15], [306, 2.28], [310, 1.97], [314, 1.94], [324, 1.86], [328, 1.55], [329, 1.85], [331, 1.72], [349, 1.5], [351, 1.5], [365, 1.43], [368, 1.55], [378, 1.36], [378, 1.41], [413, 1.36], [423, 1.32]]}, {"at": "q = (1/2, 1/4, −1/2)", "percent_of_zone": 25.0, "modes_as_cm-1_and_gruneisen_parameter": [[70, 1.4], [71, 1.8], [78, 1.8], [79, 1.7], [82, 2.0], [91, 1.6], [92, 1.9], [95, 1.5], [100, 1.6], [100, 2.0], [104, 1.8], [106, 2.3], [120, 2.4], [122, 2.1], [125, 2.1], [125, 1.9], [131, 2.7], [139, 2.1], [139, 2.4], [140, 2.4], [148, 2.3], [165, 2.2], [167, 2.3], [187, 2.31], [192, 2.83], [201, 2.69], [233, 2.47], [236, 1.97], [243, 2.21], [250, 2.64], [286, 2.13], [286, 2.25], [300, 2.17], [313, 2.24], [315, 1.94], [322, 1.81], [324, 1.69], [325, 1.73], [330, 1.76], [334, 1.66], [355, 1.45], [355, 1.57], [359, 1.51], [365, 1.38], [379, 1.5], [396, 1.37], [416, 1.33], [419, 1.36]]}, {"at": "q = (0, 1/2, 1/2)", "percent_of_zone": 12.5, "modes_as_cm-1_and_gruneisen_parameter": [[76, 2.3], [76, 2.3], [87, 1.9], [87, 1.9], [89, 1.6], [89, 1.6], [95, 1.2], [95, 1.2], [105, 2.1], [105, 2.1], [107, 1.2], [107, 1.2], [124, 1.6], [124, 1.6], [135, 2.3], [135, 2.3], [154, 1.9], [154, 1.9], [175, 1.55], [175, 1.55], [176, 2.05], [176, 2.05], [187, 1.97], [187, 1.97], [194, 2.8], [194, 2.8], [239, 2.09], [239, 2.09], [240, 2.53], [240, 2.53], [289, 2.15], [289, 2.15], [313, 1.96], [313, 1.96], [318, 2.1], [318, 2.1], [330, 1.78], [330, 1.78], [342, 1.59], [342, 1.59], [357, 1.53], [357, 1.53], [376, 1.53], [376, 1.53], [390, 1.48], [390, 1.48], [408, 1.35], [408, 1.35]]}, {"at": "q = (1/2, 1/2, 1/2)", "percent_of_zone": 12.5, "modes_as_cm-1_and_gruneisen_parameter": [[85, 1.2], [85, 1.2], [91, 1.6], [91, 1.6], [91, 1.4], [91, 1.4], [98, 1.3], [98, 1.3], [107, 1.8], [107, 1.8], [115, 2.1], [115, 2.1], [123, 1.9], [123, 1.9], [125, 1.8], [125, 1.8], [135, 2.1], [135, 2.1], [149, 2.0], [149, 2.0], [161, 2.0], [161, 2.0], [170, 2.04], [170, 2.04], [188, 3.27], [188, 3.27], [227, 2.08], [227, 2.08], [231, 2.71], [231, 2.71], [283, 2.25], [283, 2.25], [320, 1.92], [320, 1.92], [325, 1.89], [325, 1.89], [336, 1.68], [336, 1.68], [345, 1.65], [345, 1.65], [353, 1.61], [353, 1.61], [372, 1.4], [372, 1.4], [386, 1.52], [386, 1.52], [401, 1.4], [401, 1.4]]}]}, "ground_state": {"method": "r²SCAN", "program": "dft", "energy_above_hull_meV_per_atom": 5, "magnetic_order": "none"}, "notes_on_the_results": {"notes": ["As a check, a set that samples the zone more coarsely (one special wavevector, in a supercell of 64 atoms) gives a mean coefficient of 9.4 × 10⁻⁶/K and a mean Grüneisen parameter of 1.99, both at 300 K. In one direction the two sets' coefficients differ by up to 2.1 × 10⁻⁶/K. Both sets were chosen by the learned potentials PET-OMAD and PET-MAD, which give 7.9 and 9.5 × 10⁻⁶/K for the mean coefficient at 300 K, on structures that the potentials relaxed and DFT didn't.", "By 1300 K its length in one direction has changed by over 1.7%, beyond which this first-order theory isn't trusted. At face value, and if the crystal stays solid, its mean coefficient is 10.6 × 10⁻⁶/K at 1300 K, which isn't counted as a result.", "In the coarser set of wavevectors, the Grüneisen parameters of the groups of modes differ by up to 0.05, and their mean frequencies by up to 1%.", "No mode at these wavevectors has a negative Grüneisen parameter.", "In so low a symmetry the expansion's principal directions needn't be the cell's axes. That of the lowest coefficient lies at 90° to a, 0° to b and 90° to c, and that of the highest at 85° to a, 90° to b and 5° to c. At the rate that holds at 300 K, β changes by −0.05° for each 1000 K.", "In DFT the crystal has no imaginary mode at the wavevectors that were calculated for these numbers, near the volume that zero-point motion gives it. The electrons are smeared by 0.25 eV, which can hide an instability that comes from states near the Fermi level. The crystal is stable throughout the zone in the learned potentials PET-OMAD, PET-MAD and PET-OMat, on structures that the potentials relaxed and DFT didn't.", "A separate calculation of its harmonic spectrum, by frozen waves, found no imaginary mode at its own wavevectors."]}, "run_times": {"this_property": ["The learned potential PET-OMAD, relaxation, and quasi-harmonic phonons in supercells (16-atom unit cell): 1.8 min on 16 vCPUs (AMD EPYC).", "The learned potential PET-MAD, relaxation, and quasi-harmonic phonons in supercells (16-atom unit cell): 2.6 min on 16 vCPUs (AMD EPYC).", "The learned potential PET-OMat, relaxation, and quasi-harmonic phonons in supercells (16-atom unit cell): 1.7 min on 16 vCPUs (AMD EPYC).", "r²SCAN single point, 896 runs: from 9 s (16 atoms, 160 k-points) to 3.4 min (64 atoms, 32 k-points) on 16 vCPUs, summing to 11 h.", "Together these used 181 vCPU-hours."]}}